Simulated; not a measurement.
{"formula": "Nb3Fe", "space_group": "Pm-3n", "property": "electric field gradients and quadrupole couplings", "method": {"name": "r²SCAN", "program": "dft", "known_error": "In our tests on 74 crystals, none a known magnet or with a U, 83 quadrupole couplings lay typically 10% from the measured ones, but small ones can be far off, and in four salts with nearly degenerate d orbitals Fe's Mössbauer splittings were mostly 1.6 to 3 times too large."}, "notes": ["The gradients are for atoms at rest. Vzz is the tensor's principal value of largest size. A coupling is the size of eQVzz/h, for the isotope's tabulated quadrupole moment Q (Stone, IAEA, INDC(NDS)-0833, 2021).", "The gradients are those of the magnetic state, whose order, uneven filling of the orbitals or slight distortion can give a site a gradient or an asymmetry that the structure's symmetry forbids. Where it makes a site's atoms differ, the largest is given. An NQR line leaves out the hyperfine field of that order, which would split it.", "The remaining notes are on the crystal's structure and ground state.", "r²SCAN puts the magnetic metals Cr, Fe and Co too low in energy beside many of their compounds, so one that has been made can seem unstable, most of all where that element is among its competing phases.", "r²SCAN can give a metal moments that are too large, or that the real one lacks, and can choose the wrong order."], "values": {"sites": {"Nb": {"Vzz_1e21_V_per_m2": 14.7, "asymmetry": 0.07, "Vzz_axis": "along ⟨100⟩ (towards a neighbouring Nb)", "isotope": "93Nb", "quadrupole_coupling_size_MHz": 114, "highest_NQR_line_MHz": 19.0}, "Fe": {"Vzz_1e21_V_per_m2": 0.0}}}, "structure": {"cell": {"a": 5.101}, "sites": [["Nb", "6c", 0.25, 0, 0.5], ["Fe", "2a", 0, 0, 0]], "relaxed_in": "r²SCAN", "starting_structure": "a calculated one from the Alexandria database"}, "ground_state": {"method": "r²SCAN", "program": "dft", "energy_above_hull_meV_per_atom": 43, "magnetic_order": "antiferromagnetic"}, "notes_on_the_results": {"notes": ["Among the atoms of Nb, Vzz lies along 3 different directions.", "By Löwdin's projections, Nb's d orbitals hold 4.42 electrons, and dxy + dx²−y² − (dxz + dyz)/2 − dz² is −0.26, with z along the axis of Vzz. These counts move charge from anions to cations, so they compare only between sites with like neighbours, and to about 0.03 electron. A positive imbalance makes Vzz more positive, but uneven p orbitals, which aren't counted, often outweigh it."]}, "run_times": {"this_property": ["r²SCAN single point with electric field gradients, 2 runs (16 atoms, spin-polarised): 23 s (7×7×7 k-mesh) and 39 s (9×9×9 k-mesh) on 16 vCPUs (AMD EPYC).", "r²SCAN single point (16 atoms, 7×7×7 k-mesh, spin-polarised): 30 s on 16 vCPUs (AMD EPYC).", "Together these used 25 vCPU-minutes."]}}